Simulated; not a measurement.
{"formula": "CsNdTe2", "space_group": "R-3m", "property": "electric field gradients and quadrupole couplings", "method": {"name": "r²SCAN+rVV10", "program": "our DFT code", "known_error": "In our tests on 74 crystals, 83 quadrupole couplings of various elements lay typically 10% from the measured ones, and within 25% four times in five, though small ones can be far off."}, "notes": ["The gradients are for atoms at rest. Vzz is the tensor's principal value of largest size. A coupling is the size of eQVzz/h, for the isotope's tabulated quadrupole moment Q (Stone, IAEA, INDC(NDS)-0833, 2021).", "Spin–orbit coupling is left out, which can move the gradients at and beside Te. In our tests it moved some heavy elements' by next to nothing, and Bi's in Bi₂Se₃ by over half.", "Any hyperfine field from the 4f moments of Nd is left out.", "The remaining notes are on the crystal's structure and ground state.", "Nd is calculated as trivalent, with its 4f electrons held in the core, so their moment and levels are left out. Its PAW file is pslibrary's, regenerated with an added f projector that was set by agreement with VASP.", "The gap in r²SCAN+rVV10 is typically 20 to 30% too narrow, by our tests.", "With spin–orbit coupling a gap in r²SCAN+rVV10 is usually too narrow, so it needn't be nearer the real one than the gap without.", "The ground state's values with spin–orbit coupling are our DFT code's without it, plus the changes that VASP finds in r²SCAN, since our DFT code can't add it with our PAW files that hold 4f electrons in the core."], "caution": "The crystal's structure or ground state is in some doubt; see the notes after the results.", "values": {"sites": {"Cs": {"Vzz_1e21_V_per_m2": -8.94, "asymmetry": 0.0, "Vzz_axis": "along c", "isotope": "133Cs", "quadrupole_coupling_size_MHz": 0.741, "highest_NQR_line_MHz": 0.159}, "Nd": {"Vzz_1e21_V_per_m2": null}, "Te": {"Vzz_1e21_V_per_m2": -0.28, "asymmetry": 0.0}}}, "structure": {"cell": {"a": 4.624, "c": 26.644}, "sites": [["Cs", "3a", 0, 0, 0], ["Nd", "3b", 0, 0, 0.5], ["Te", "6c", 0, 0, 0.2324]], "relaxed_in": "r²SCAN+rVV10", "starting_structure": "a measured one from the Crystallography Open Database"}, "ground_state": {"method": "r²SCAN+rVV10", "program": "our DFT code", "energy_above_hull_meV_per_atom": 0, "magnetic_order_without_4f_moments": "none"}, "notes_on_the_results": {"notes": ["In 10²¹ V/m², Vzz comes out as +0.83 (asymmetry 0.00) at Nd. That isn't given as a value, since the 4f electrons are frozen as a round shell, which leaves out their own gradient.", "The remaining notes are on the crystal's structure and ground state.", "The ground state's band edges weren't searched for again with spin–orbit coupling, so its gap with that may be too wide."]}, "run_times": {"this_property": ["Our DFT code, r²SCAN+rVV10 single point with electric field gradients (4 atoms, 256 k-points): 15 s on 4 vCPUs (AMD EPYC)."]}}